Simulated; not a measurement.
{"material": "amorphous Si₀.₈Ba₀.₂O₁.₈ on 4H-SiC", "family": "amorphous insulators on GaN and silicon carbide", "design": {"channel": "4H-SiC", "host": "Si", "guest": "Ba", "share": 0.2, "nitrogen": 0}, "what": "one periodic stack of amorphous Si₀.₈Ba₀.₂O₁.₈ and 4H-SiC(0001), with two interfaces", "formula": "Ba7C120H24O75Si148", "method": "Quenched from the melt with the learned potential PET-MAD, and partly relaxed in r²SCAN with the channel's inner planes held. The barriers use this stack's line-up, HSE06 edges for the channel, and dielectric-dependent PBE0 edges for the vibrating glass. The channel is two mirrored halves, whose backs are capped with hydrogen and face each other across a gap.", "check_against_measurements": {"summary": "Barriers for holes were compared with 18 photoemission values from three groups, mostly of simple oxides on GaN. A change of insulator within one group's values was 0.63 eV off, against 1.03 eV for predicting no change, but among the metal oxides alone it was hardly better than predicting no change. Barriers for electrons failed the same check (1.6 eV off, no better than no change), and oxynitrides, the interface's own dipole and the other properties are unchecked.", "properties": {"barrier for holes": {"bar": "missed, with an error in a change of 0.63 eV, where 0.5 was allowed and predicting no change gives 1.03", "least_change_taken_as_resolved": "0.65 eV"}}, "failed": {"barrier for electrons": "an error in a change of 1.63 eV, against a bar of 0.50 and 1.60 for predicting no change"}}, "known_limit": "Against 12 measured cases on GaN and SiC, ten of this method's conduction edges were within about 0.8 eV, as often high as low. MgO's was about 3 eV too low, and that of an oxide of Al and Ti 1.5 eV too high. So a change in the barrier for electrons between insulators was no better than predicting none.", "caveats": ["By our own rule, a cell is partly crystallised if its cations' strongest Bragg peak is over half a perfect crystal's. Glassy ones have 0.15 to 0.4 of it, and some lie between.", "The hybrid's gaps of these glasses can miss those of real films by about 2 eV either way. Silica's is 9.9 eV against a measured 8.9 (Afanas'ev and Stesmans, 2000), and MgO's barriers on GaN are 2.3 eV for holes and 0.1 for electrons, against a measured 1.2 and 2.8 (Supardan and colleagues, 2019)."], "against_photoemission": "This very pair wasn't compared. In the check's SiO₂ on 4H-SiC, the insulator's conduction edge over the channel's valence edge is 0.13 eV above one group's measured value, and the barrier for holes is 0.88 eV above one group's measured value. This design may miss by another amount.", "quench_ps": 13.8, "partly_crystallised": false, "strongest_bragg_peak_of_the_cations": 0.232, "barriers_ev": {"electrons": 2.54, "holes": 2.175}, "r2scan_gap_at_one_k_point_ev": 2.882, "largest_force_left_ev_angstrom": 0.101, "structure_from_learned_potential": {"lattice_angstrom": [[9.228, 5.328, 0.0], [-9.228, 5.328, 0.0], [0.0, 0.0, 46.152]], "sites_fractional": [["Si", 0.0027, 0.5048, 0.5927], ["Si", 0.1663, 0.835, 0.5921], ["Si", 0.0028, 0.0026, 0.591], ["Si", 0.1633, 0.331, 0.595], ["Si", 0.3316, 0.6694, 0.5944], ["Si", 0.3431, 0.1778, 0.5931], ["Si", 0.5003, 0.4985, 0.5936], ["Si", 0.6724, 0.8416, 0.5951], ["Si", 0.4936, 0.0044, 0.5962], ["Si", 0.6697, 0.3398, 0.5915], ["Si", 0.8316, 0.6672, 0.5949], ["Si", 0.8337, 0.17, 0.5919], ["C", 0.1686, 0.6695, 0.5787], ["C", 0.3321, 0.0042, 0.5802], ["C", 0.1714, 0.1714, 0.5799], ["C", 0.3313, 0.5005, 0.5822], ["C", 0.5009, 0.838, 0.5826], ["C", 0.5044, 0.3388, 0.5775], ["C", 0.6666, 0.6706, 0.5813], ["C", 0.8348, 0.0035, 0.5788], ["C", 0.6643, 0.167, 0.5809], ["C", 0.8374, 0.5054, 0.5796], ["C", 0.998, 0.8329, 0.5802], ["C", 0.0015, 0.337, 0.5799], ["Si", 0.1671, 0.6669, 0.5386], ["Si", 0.3334, 0.0008, 0.5392], ["Si", 0.168, 0.1681, 0.539], ["Si", 0.3324, 0.4997, 0.5399], ["Si", 0.5001, 0.8344, 0.5402], ["Si", 0.5005, 0.3342, 0.5381], ["Si", 0.6668, 0.6674, 0.5398], ["Si", 0.833, 0.0001, 0.5386], ["Si", 0.6655, 0.1659, 0.5394], ["Si", 0.8341, 0.5014, 0.5389], ["Si", 0.9992, 0.8326, 0.539], ["Si", 0.0007, 0.3342, 0.539], ["C", 0.1667, 0.5, 0.5257], ["C", 0.3333, 0.8333, 0.5257], ["C", 0.1667, 1.0, 0.5257], ["C", 0.3333, 0.3333, 0.5257], ["C", 0.5, 0.6667, 0.5257], ["C", 0.5, 0.1667, 0.5257], ["C", 0.6667, 0.5, 0.5257], ["C", 0.8333, 0.8333, 0.5257], ["C", 0.6667, 1.0, 0.5257], ["C", 0.8333, 0.3333, 0.5257], ["C", 0.0, 0.6667, 0.5257], ["C", 0.0, 0.1667, 0.5257], ["Si", 0.1667, 0.5, 0.4847], ["Si", 0.3333, 0.8333, 0.4847], ["Si", 0.1667, 1.0, 0.4847], ["Si", 0.3333, 0.3333, 0.4847], ["Si", 0.5, 0.6667, 0.4847], ["Si", 0.5, 0.1667, 0.4847], ["Si", 0.6667, 0.5, 0.4847], ["Si", 0.8333, 0.8333, 0.4847], ["Si", 0.6667, 1.0, 0.4847], ["Si", 0.8333, 0.3333, 0.4847], ["Si", 0.0, 0.6667, 0.4847], ["Si", 0.0, 0.1667, 0.4847], ["C", 0.1667, 0.6667, 0.471], ["C", 0.3333, 0.0, 0.471], ["C", 0.1667, 0.1667, 0.471], ["C", 0.3333, 0.5, 0.471], ["C", 0.5, 0.8333, 0.471], ["C", 0.5, 0.3333, 0.471], ["C", 0.6667, 0.6667, 0.471], ["C", 0.8333, 0.0, 0.471], ["C", 0.6667, 0.1667, 0.471], ["C", 0.8333, 0.5, 0.471], ["C", 0.0, 0.8333, 0.471], ["C", 0.0, 0.3333, 0.471], ["Si", 0.1667, 0.6667, 0.4301], ["Si", 0.3333, 0.0, 0.4301], ["Si", 0.1667, 0.1667, 0.4301], ["Si", 0.3333, 0.5, 0.4301], ["Si", 0.5, 0.8333, 0.4301], ["Si", 0.5, 0.3333, 0.4301], ["Si", 0.6667, 0.6667, 0.4301], ["Si", 0.8333, 0.0, 0.4301], ["Si", 0.6667, 0.1667, 0.4301], ["Si", 0.8333, 0.5, 0.4301], ["Si", 0.0, 0.8333, 0.4301], ["Si", 0.0, 0.3333, 0.4301], ["C", 1.0, 0.5, 0.4166], ["C", 0.1667, 0.8333, 0.4166], ["C", 0.0, 0.0, 0.4166], ["C", 0.1667, 0.3333, 0.4166], ["C", 0.3333, 0.6667, 0.4166], ["C", 0.3333, 0.1667, 0.4166], ["C", 0.5, 0.5, 0.4166], ["C", 0.6667, 0.8333, 0.4166], ["C", 0.5, 1.0, 0.4166], ["C", 0.6667, 0.3333, 0.4166], ["C", 0.8333, 0.6667, 0.4166], ["C", 0.8333, 0.1667, 0.4166], ["Si", 1.0, 0.5, 0.3756], ["Si", 0.1667, 0.8333, 0.3756], ["Si", 0.0, 0.0, 0.3756], ["Si", 0.1667, 0.3333, 0.3756], ["Si", 0.3333, 0.6667, 0.3756], ["Si", 0.3333, 0.1667, 0.3756], ["Si", 0.5, 0.5, 0.3756], ["Si", 0.6667, 0.8333, 0.3756], ["Si", 0.5, 1.0, 0.3756], ["Si", 0.6667, 0.3333, 0.3756], ["Si", 0.8333, 0.6667, 0.3756], ["Si", 0.8333, 0.1667, 0.3756], ["C", 0.1667, 0.6667, 0.3619], ["C", 0.3333, 0.0, 0.3619], ["C", 0.1667, 0.1667, 0.3619], ["C", 0.3333, 0.5, 0.3619], ["C", 0.5, 0.8333, 0.3619], ["C", 0.5, 0.3333, 0.3619], ["C", 0.6667, 0.6667, 0.3619], ["C", 0.8333, 0.0, 0.3619], ["C", 0.6667, 0.1667, 0.3619], ["C", 0.8333, 0.5, 0.3619], ["C", 0.0, 0.8333, 0.3619], ["C", 0.0, 0.3333, 0.3619], ["H", 0.1667, 0.6667, 0.3387], ["H", 0.3333, 0.0, 0.3387], ["H", 0.1667, 0.1667, 0.3387], ["H", 0.3333, 0.5, 0.3387], ["H", 0.5, 0.8333, 0.3387], ["H", 0.5, 0.3333, 0.3387], ["H", 0.6667, 0.6667, 0.3387], ["H", 0.8333, 0.0, 0.3387], ["H", 0.6667, 0.1667, 0.3387], ["H", 0.8333, 0.5, 0.3387], ["H", 0.0, 0.8333, 0.3387], ["H", 0.0, 0.3333, 0.3387], ["Si", 0.0026, 0.5028, 0.9994], ["Si", 0.1681, 0.832, 0.0023], ["Si", 0.9993, 0.001, 1.0], ["Si", 0.1793, 0.3381, 0.9968], ["Si", 0.3312, 0.6677, 0.0013], ["Si", 0.3375, 0.1643, 0.0001], ["Si", 0.5016, 0.5065, 0.0012], ["Si", 0.6653, 0.8349, 0.0017], ["Si", 0.4991, 0.9985, 0.0013], ["Si", 0.6624, 0.3359, 0.9991], ["Si", 0.8358, 0.6748, 0.9987], ["Si", 0.8297, 0.1646, 0.999], ["C", 0.1648, 0.6646, 0.0156], ["C", 0.3344, 0.9989, 0.0146], ["C", 0.1692, 0.1677, 0.0119], ["C", 0.3335, 0.5025, 0.0142], ["C", 0.4984, 0.8326, 0.0148], ["C", 0.4988, 0.3359, 0.0139], ["C", 0.6698, 0.6704, 0.0139], ["C", 0.8337, 0.0023, 0.0141], ["C", 0.6663, 0.1696, 0.0133], ["C", 0.8334, 0.5028, 0.0113], ["C", 0.0016, 0.836, 0.0138], ["C", 0.0028, 0.3324, 0.0101], ["Si", 0.1661, 0.6659, 0.0554], ["Si", 0.3337, 0.9999, 0.0551], ["Si", 0.1672, 0.1673, 0.0538], ["Si", 0.3327, 0.5, 0.0547], ["Si", 0.4994, 0.833, 0.0552], ["Si", 0.4997, 0.3336, 0.0546], ["Si", 0.6675, 0.6674, 0.0547], ["Si", 0.8335, 0.0007, 0.0547], ["Si", 0.6667, 0.1674, 0.0544], ["Si", 0.8333, 0.5007, 0.0537], ["Si", 0.9999, 0.8336, 0.0547], ["Si", 0.0009, 0.333, 0.0534], ["C", 0.1667, 0.5, 0.0681], ["C", 0.3333, 0.8333, 0.0681], ["C", 0.1667, 1.0, 0.0681], ["C", 0.3333, 0.3333, 0.0681], ["C", 0.5, 0.6667, 0.0681], ["C", 0.5, 0.1667, 0.0681], ["C", 0.6667, 0.5, 0.0681], ["C", 0.8333, 0.8333, 0.0681], ["C", 0.6667, 1.0, 0.0681], ["C", 0.8333, 0.3333, 0.0681], ["C", 0.0, 0.6667, 0.0681], ["C", 0.0, 0.1667, 0.0681], ["Si", 0.1667, 0.5, 0.1091], ["Si", 0.3333, 0.8333, 0.1091], ["Si", 0.1667, 1.0, 0.1091], ["Si", 0.3333, 0.3333, 0.1091], ["Si", 0.5, 0.6667, 0.1091], ["Si", 0.5, 0.1667, 0.1091], ["Si", 0.6667, 0.5, 0.1091], ["Si", 0.8333, 0.8333, 0.1091], ["Si", 0.6667, 1.0, 0.1091], ["Si", 0.8333, 0.3333, 0.1091], ["Si", 0.0, 0.6667, 0.1091], ["Si", 0.0, 0.1667, 0.1091], ["C", 0.1667, 0.6667, 0.1228], ["C", 0.3333, 0.0, 0.1228], ["C", 0.1667, 0.1667, 0.1228], ["C", 0.3333, 0.5, 0.1228], ["C", 0.5, 0.8333, 0.1228], ["C", 0.5, 0.3333, 0.1228], ["C", 0.6667, 0.6667, 0.1228], ["C", 0.8333, 0.0, 0.1228], ["C", 0.6667, 0.1667, 0.1228], ["C", 0.8333, 0.5, 0.1228], ["C", 0.0, 0.8333, 0.1228], ["C", 0.0, 0.3333, 0.1228], ["Si", 0.1667, 0.6667, 0.1637], ["Si", 0.3333, 0.0, 0.1637], ["Si", 0.1667, 0.1667, 0.1637], ["Si", 0.3333, 0.5, 0.1637], ["Si", 0.5, 0.8333, 0.1637], ["Si", 0.5, 0.3333, 0.1637], ["Si", 0.6667, 0.6667, 0.1637], ["Si", 0.8333, 0.0, 0.1637], ["Si", 0.6667, 0.1667, 0.1637], ["Si", 0.8333, 0.5, 0.1637], ["Si", 0.0, 0.8333, 0.1637], ["Si", 0.0, 0.3333, 0.1637], ["C", 1.0, 0.5, 0.1772], ["C", 0.1667, 0.8333, 0.1772], ["C", 0.0, 0.0, 0.1772], ["C", 0.1667, 0.3333, 0.1772], ["C", 0.3333, 0.6667, 0.1772], ["C", 0.3333, 0.1667, 0.1772], ["C", 0.5, 0.5, 0.1772], ["C", 0.6667, 0.8333, 0.1772], ["C", 0.5, 1.0, 0.1772], ["C", 0.6667, 0.3333, 0.1772], ["C", 0.8333, 0.6667, 0.1772], ["C", 0.8333, 0.1667, 0.1772], ["Si", 1.0, 0.5, 0.2182], ["Si", 0.1667, 0.8333, 0.2182], ["Si", 0.0, 0.0, 0.2182], ["Si", 0.1667, 0.3333, 0.2182], ["Si", 0.3333, 0.6667, 0.2182], ["Si", 0.3333, 0.1667, 0.2182], ["Si", 0.5, 0.5, 0.2182], ["Si", 0.6667, 0.8333, 0.2182], ["Si", 0.5, 1.0, 0.2182], ["Si", 0.6667, 0.3333, 0.2182], ["Si", 0.8333, 0.6667, 0.2182], ["Si", 0.8333, 0.1667, 0.2182], ["C", 0.1667, 0.6667, 0.2319], ["C", 0.3333, 0.0, 0.2319], ["C", 0.1667, 0.1667, 0.2319], ["C", 0.3333, 0.5, 0.2319], ["C", 0.5, 0.8333, 0.2319], ["C", 0.5, 0.3333, 0.2319], ["C", 0.6667, 0.6667, 0.2319], ["C", 0.8333, 0.0, 0.2319], ["C", 0.6667, 0.1667, 0.2319], ["C", 0.8333, 0.5, 0.2319], ["C", 0.0, 0.8333, 0.2319], ["C", 0.0, 0.3333, 0.2319], ["H", 0.1667, 0.6667, 0.2551], ["H", 0.3333, 0.0, 0.2551], ["H", 0.1667, 0.1667, 0.2551], ["H", 0.3333, 0.5, 0.2551], ["H", 0.5, 0.8333, 0.2551], ["H", 0.5, 0.3333, 0.2551], ["H", 0.6667, 0.6667, 0.2551], ["H", 0.8333, 0.0, 0.2551], ["H", 0.6667, 0.1667, 0.2551], ["H", 0.8333, 0.5, 0.2551], ["H", 0.0, 0.8333, 0.2551], ["H", 0.0, 0.3333, 0.2551], ["Si", 0.6613, 0.2895, 0.8369], ["O", 0.6591, 0.374, 0.8062], ["O", 0.6728, 0.3567, 0.6263], ["O", 0.162, 0.8146, 0.6274], ["Si", 0.7732, 0.9585, 0.8988], ["O", 0.7656, 0.7702, 0.6753], ["O", 0.7033, 0.4627, 0.7501], ["O", 0.2075, 0.2039, 0.8237], ["Si", 0.6512, 0.9874, 0.9521], ["Si", 0.1615, 0.6729, 0.6412], ["Si", 0.5929, 0.82, 0.8416], ["O", 0.8352, 0.1445, 0.7823], ["O", 0.0335, 0.8808, 0.76], ["Ba", 0.3986, 0.9521, 0.8826], ["Si", 0.564, 0.4882, 0.747], ["O", 0.8059, 0.8493, 0.9187], ["O", 0.6398, 0.108, 0.7191], ["O", 0.4442, 0.793, 0.8524], ["Si", 0.4131, 0.0575, 0.6608], ["O", 0.263, 0.8435, 0.7707], ["O", 0.1306, 0.2958, 0.6309], ["O", 0.3118, 0.6695, 0.9657], ["O", 0.888, 0.5997, 0.9022], ["O", 0.1247, 0.8254, 0.874], ["Si", 0.1879, 0.0369, 0.7003], ["O", 0.6431, 0.3348, 0.9638], ["O", 0.1636, 0.6923, 0.918], ["O", 0.9028, 0.1129, 0.8915], ["O", 0.0499, 0.8646, 0.9235], ["O", 0.5116, 0.9898, 0.9657], ["O", 0.5434, 0.1727, 0.9185], ["O", 0.8857, 0.9225, 0.8006], ["Si", 0.8923, 0.2916, 0.8007], ["O", 0.8526, 0.1721, 0.6273], ["O", 0.6325, 0.9161, 0.6818], ["O", 0.6267, 0.4782, 0.6704], ["O", 0.384, 0.2075, 0.6274], ["O", 0.5018, 0.5262, 0.9666], ["O", 0.5338, 0.496, 0.7816], ["Si", 0.5673, 0.7649, 0.7471], ["Si", 0.1656, 0.8609, 0.7475], ["Si", 0.7755, 0.9754, 0.7891], ["Si", 0.2484, 0.3104, 0.7335], ["O", 0.6884, 0.3842, 0.865], ["O", 0.4127, 0.9456, 0.6848], ["O", 0.0262, 0.5263, 0.9637], ["Si", 0.0465, 0.7369, 0.9022], ["O", 0.2133, 0.4326, 0.7257], ["O", 0.8418, 0.7045, 0.9635], ["O", 0.7176, 0.8989, 0.7579], ["Si", 0.9192, 0.8503, 0.9429], ["O", 0.663, 0.9378, 0.8154], ["O", 0.0956, 0.8841, 0.8156], ["Si", 0.4815, 0.5878, 0.8004], ["O", 0.1736, 0.8148, 0.9674], ["O", 0.8096, 0.2752, 0.8307], ["O", 0.5981, 0.6424, 0.7332], ["Si", 0.1959, 0.3114, 0.8024], ["O", 0.0017, 0.0147, 0.6261], ["Ba", 0.3548, 0.0944, 0.7954], ["Si", 0.9828, 0.145, 0.6401], ["O", 0.1473, 0.6878, 0.6754], ["O", 0.3602, 0.1505, 0.9656], ["O", 0.4693, 0.01, 0.6312], ["O", 0.5839, 0.6691, 0.8279], ["O", 0.8827, 0.6072, 0.6843], ["O", 0.4996, 0.4738, 0.6281], ["Si", 0.3741, 0.4458, 0.9415], ["O", 0.6449, 0.97, 0.9172], ["O", 0.6604, 0.8525, 0.9665], ["O", 0.4359, 0.3417, 0.9275], ["O", 0.209, 0.2664, 0.7687], ["O", 0.9842, 0.9899, 0.9646], ["Si", 0.7765, 0.4833, 0.7829], ["O", 0.8285, 0.663, 0.6303], ["O", 0.9024, 0.0644, 0.67], ["O", 0.305, 0.6691, 0.63], ["Ba", 0.6179, 0.5603, 0.8887], ["O", 0.2649, 0.0039, 0.7277], ["Si", 0.0432, 0.7269, 0.6946], ["O", 0.0605, 0.3427, 0.8055], ["Ba", 0.0445, 0.0043, 0.858], ["O", 0.6947, 0.865, 0.6301], ["O", 0.8582, 0.6534, 0.7915], ["O", 0.7102, 0.8596, 0.8688], ["Ba", 0.1855, 0.5797, 0.764], ["O", 0.5171, 0.1353, 0.8372], ["Si", 0.1725, 0.6752, 0.9522], ["Si", 0.7505, 0.9038, 0.6638], ["O", 0.4717, 0.698, 0.777], ["O", 0.0846, 0.7091, 0.7277], ["Si", 0.9708, 0.8316, 0.7929], ["O", 0.0435, 0.8786, 0.6943], ["O", 0.7977, 0.1379, 0.9632], ["O", 0.4234, 0.3559, 0.7323], ["O", 0.2635, 0.0564, 0.6694], ["Ba", 0.7907, 0.3107, 0.6889], ["Si", 0.5422, 0.9549, 0.7049], ["Si", 0.4947, 0.2425, 0.9428], ["O", 0.892, 0.4214, 0.7806], ["Ba", 0.8295, 0.3343, 0.9061], ["O", 0.5314, 0.2244, 0.6688], ["Si", 0.7691, 0.6307, 0.6637], ["Si", 0.5354, 0.3506, 0.6449], ["O", 0.3179, 0.4806, 0.8095], ["O", 0.0202, 0.5245, 0.6286], ["O", 0.3846, 0.5435, 0.9155], ["O", 0.1682, 0.17, 0.7113], ["O", 0.2222, 0.3539, 0.962], ["O", 0.4761, 0.8135, 0.7271]]}, "structure_after_r2scan": {"lattice_angstrom": [[9.228, 5.328, 0.0], [-9.228, 5.328, 0.0], [0.0, 0.0, 46.152]], "sites_fractional": [["Si", 0.0018, 0.5021, 0.5926], ["Si", 0.1656, 0.8325, 0.5923], ["Si", 0.0022, 0.0002, 0.5911], ["Si", 0.1622, 0.3284, 0.5951], ["Si", 0.3315, 0.667, 0.5944], ["Si", 0.3411, 0.1749, 0.5933], ["Si", 0.4994, 0.4961, 0.5938], ["Si", 0.672, 0.8389, 0.5952], ["Si", 0.4933, 0.0021, 0.5962], ["Si", 0.6685, 0.3368, 0.5918], ["Si", 0.8306, 0.6643, 0.5949], ["Si", 0.833, 0.1677, 0.5921], ["C", 0.1681, 0.6675, 0.5787], ["C", 0.3313, 0.0019, 0.5804], ["C", 0.1705, 0.169, 0.5799], ["C", 0.331, 0.4986, 0.5823], ["C", 0.5009, 0.8362, 0.5828], ["C", 0.5034, 0.3362, 0.5778], ["C", 0.6659, 0.6684, 0.5815], ["C", 0.8342, 0.0013, 0.579], ["C", 0.664, 0.165, 0.5811], ["C", 0.8361, 0.5026, 0.5798], ["C", 0.9976, 0.8307, 0.5804], ["C", 0.0005, 0.3349, 0.5799], ["Si", 0.167, 0.6666, 0.5387], ["Si", 0.3332, 0.0004, 0.5394], ["Si", 0.168, 0.1677, 0.5391], ["Si", 0.3322, 0.4991, 0.54], ["Si", 0.5002, 0.834, 0.5403], ["Si", 0.5004, 0.3338, 0.5383], ["Si", 0.6666, 0.6669, 0.5399], ["Si", 0.8328, 0.9997, 0.5388], ["Si", 0.6655, 0.1655, 0.5395], ["Si", 0.8339, 0.5009, 0.5391], ["Si", 0.9991, 0.8322, 0.5392], ["Si", 0.0006, 0.3338, 0.5391], ["C", 0.1667, 0.5, 0.5257], ["C", 0.3333, 0.8333, 0.5257], ["C", 0.1667, 1.0, 0.5257], ["C", 0.3333, 0.3333, 0.5257], ["C", 0.5, 0.6667, 0.5257], ["C", 0.5, 0.1667, 0.5257], ["C", 0.6667, 0.5, 0.5257], ["C", 0.8333, 0.8333, 0.5257], ["C", 0.6667, 1.0, 0.5257], ["C", 0.8333, 0.3333, 0.5257], ["C", 0.0, 0.6667, 0.5257], ["C", 0.0, 0.1667, 0.5257], ["Si", 0.1667, 0.5, 0.4847], ["Si", 0.3333, 0.8333, 0.4847], ["Si", 0.1667, 1.0, 0.4847], ["Si", 0.3333, 0.3333, 0.4847], ["Si", 0.5, 0.6667, 0.4847], ["Si", 0.5, 0.1667, 0.4847], ["Si", 0.6667, 0.5, 0.4847], ["Si", 0.8333, 0.8333, 0.4847], ["Si", 0.6667, 1.0, 0.4847], ["Si", 0.8333, 0.3333, 0.4847], ["Si", 0.0, 0.6667, 0.4847], ["Si", 0.0, 0.1667, 0.4847], ["C", 0.1667, 0.6667, 0.471], ["C", 0.3333, 0.0, 0.471], ["C", 0.1667, 0.1667, 0.471], ["C", 0.3333, 0.5, 0.471], ["C", 0.5, 0.8333, 0.471], ["C", 0.5, 0.3333, 0.471], ["C", 0.6667, 0.6667, 0.471], ["C", 0.8333, 0.0, 0.471], ["C", 0.6667, 0.1667, 0.471], ["C", 0.8333, 0.5, 0.471], ["C", 0.0, 0.8333, 0.471], ["C", 0.0, 0.3333, 0.471], ["Si", 0.1667, 0.6667, 0.4301], ["Si", 0.3333, 0.0, 0.4301], ["Si", 0.1667, 0.1667, 0.4301], ["Si", 0.3333, 0.5, 0.4301], ["Si", 0.5, 0.8333, 0.4301], ["Si", 0.5, 0.3333, 0.4301], ["Si", 0.6667, 0.6667, 0.4301], ["Si", 0.8333, 0.0, 0.4301], ["Si", 0.6667, 0.1667, 0.4301], ["Si", 0.8333, 0.5, 0.4301], ["Si", 0.0, 0.8333, 0.4301], ["Si", 0.0, 0.3333, 0.4301], ["C", 1.0, 0.5, 0.4166], ["C", 0.1667, 0.8333, 0.4166], ["C", 0.0, 0.0, 0.4166], ["C", 0.1667, 0.3333, 0.4166], ["C", 0.3333, 0.6667, 0.4166], ["C", 0.3333, 0.1667, 0.4166], ["C", 0.5, 0.5, 0.4166], ["C", 0.6667, 0.8333, 0.4166], ["C", 0.5, 1.0, 0.4166], ["C", 0.6667, 0.3333, 0.4166], ["C", 0.8333, 0.6667, 0.4166], ["C", 0.8333, 0.1667, 0.4166], ["Si", 1.0, 0.5, 0.3756], ["Si", 0.1667, 0.8333, 0.3756], ["Si", 0.0, 0.0, 0.3756], ["Si", 0.1667, 0.3333, 0.3756], ["Si", 0.3333, 0.6667, 0.3756], ["Si", 0.3333, 0.1667, 0.3756], ["Si", 0.5, 0.5, 0.3756], ["Si", 0.6667, 0.8333, 0.3756], ["Si", 0.5, 1.0, 0.3756], ["Si", 0.6667, 0.3333, 0.3756], ["Si", 0.8333, 0.6667, 0.3756], ["Si", 0.8333, 0.1667, 0.3756], ["C", 0.1667, 0.6667, 0.3619], ["C", 0.3333, 0.0, 0.3619], ["C", 0.1667, 0.1667, 0.3619], ["C", 0.3333, 0.5, 0.3619], ["C", 0.5, 0.8333, 0.3619], ["C", 0.5, 0.3333, 0.3619], ["C", 0.6667, 0.6667, 0.3619], ["C", 0.8333, 0.0, 0.3619], ["C", 0.6667, 0.1667, 0.3619], ["C", 0.8333, 0.5, 0.3619], ["C", 0.0, 0.8333, 0.3619], ["C", 0.0, 0.3333, 0.3619], ["H", 0.1667, 0.6667, 0.3387], ["H", 0.3333, 0.0, 0.3387], ["H", 0.1667, 0.1667, 0.3387], ["H", 0.3333, 0.5, 0.3387], ["H", 0.5, 0.8333, 0.3387], ["H", 0.5, 0.3333, 0.3387], ["H", 0.6667, 0.6667, 0.3387], ["H", 0.8333, 0.0, 0.3387], ["H", 0.6667, 0.1667, 0.3387], ["H", 0.8333, 0.5, 0.3387], ["H", 0.0, 0.8333, 0.3387], ["H", 0.0, 0.3333, 0.3387], ["Si", 0.0013, 0.5008, 0.9997], ["Si", 0.167, 0.8306, 0.0022], ["Si", 0.9978, 0.9982, 0.9997], ["Si", 0.1781, 0.3361, 0.9968], ["Si", 0.3307, 0.666, 0.0015], ["Si", 0.3365, 0.1625, 0.0001], ["Si", 0.5003, 0.5043, 0.001], ["Si", 0.6645, 0.833, 0.0018], ["Si", 0.4983, 0.9967, 0.0014], ["Si", 0.6614, 0.3338, 0.9992], ["Si", 0.8347, 0.672, 0.999], ["Si", 0.8288, 0.163, 0.9991], ["C", 0.1641, 0.6634, 0.0156], ["C", 0.3334, 0.9972, 0.0145], ["C", 0.1679, 0.1655, 0.0116], ["C", 0.3327, 0.5008, 0.0142], ["C", 0.4977, 0.831, 0.0149], ["C", 0.4981, 0.3344, 0.0139], ["C", 0.6687, 0.6684, 0.0138], ["C", 0.8334, 0.0009, 0.014], ["C", 0.6657, 0.1684, 0.0134], ["C", 0.8324, 0.5008, 0.0115], ["C", 0.0009, 0.8343, 0.0138], ["C", 0.002, 0.3308, 0.0101], ["Si", 0.166, 0.6657, 0.0554], ["Si", 0.3335, 0.9995, 0.055], ["Si", 0.1669, 0.1667, 0.0537], ["Si", 0.3326, 0.4997, 0.0546], ["Si", 0.4991, 0.8325, 0.0552], ["Si", 0.4995, 0.3334, 0.0545], ["Si", 0.6672, 0.667, 0.0546], ["Si", 0.8335, 0.0004, 0.0546], ["Si", 0.6665, 0.1672, 0.0543], ["Si", 0.833, 0.5003, 0.0537], ["Si", 0.9998, 0.8333, 0.0546], ["Si", 0.0007, 0.3325, 0.0533], ["C", 0.1667, 0.5, 0.0681], ["C", 0.3333, 0.8333, 0.0681], ["C", 0.1667, 1.0, 0.0681], ["C", 0.3333, 0.3333, 0.0681], ["C", 0.5, 0.6667, 0.0681], ["C", 0.5, 0.1667, 0.0681], ["C", 0.6667, 0.5, 0.0681], ["C", 0.8333, 0.8333, 0.0681], ["C", 0.6667, 1.0, 0.0681], ["C", 0.8333, 0.3333, 0.0681], ["C", 0.0, 0.6667, 0.0681], ["C", 0.0, 0.1667, 0.0681], ["Si", 0.1667, 0.5, 0.1091], ["Si", 0.3333, 0.8333, 0.1091], ["Si", 0.1667, 1.0, 0.1091], ["Si", 0.3333, 0.3333, 0.1091], ["Si", 0.5, 0.6667, 0.1091], ["Si", 0.5, 0.1667, 0.1091], ["Si", 0.6667, 0.5, 0.1091], ["Si", 0.8333, 0.8333, 0.1091], ["Si", 0.6667, 1.0, 0.1091], ["Si", 0.8333, 0.3333, 0.1091], ["Si", 0.0, 0.6667, 0.1091], ["Si", 0.0, 0.1667, 0.1091], ["C", 0.1667, 0.6667, 0.1228], ["C", 0.3333, 0.0, 0.1228], ["C", 0.1667, 0.1667, 0.1228], ["C", 0.3333, 0.5, 0.1228], ["C", 0.5, 0.8333, 0.1228], ["C", 0.5, 0.3333, 0.1228], ["C", 0.6667, 0.6667, 0.1228], ["C", 0.8333, 0.0, 0.1228], ["C", 0.6667, 0.1667, 0.1228], ["C", 0.8333, 0.5, 0.1228], ["C", 0.0, 0.8333, 0.1228], ["C", 0.0, 0.3333, 0.1228], ["Si", 0.1667, 0.6667, 0.1637], ["Si", 0.3333, 0.0, 0.1637], ["Si", 0.1667, 0.1667, 0.1637], ["Si", 0.3333, 0.5, 0.1637], ["Si", 0.5, 0.8333, 0.1637], ["Si", 0.5, 0.3333, 0.1637], ["Si", 0.6667, 0.6667, 0.1637], ["Si", 0.8333, 0.0, 0.1637], ["Si", 0.6667, 0.1667, 0.1637], ["Si", 0.8333, 0.5, 0.1637], ["Si", 0.0, 0.8333, 0.1637], ["Si", 0.0, 0.3333, 0.1637], ["C", 1.0, 0.5, 0.1772], ["C", 0.1667, 0.8333, 0.1772], ["C", 0.0, 0.0, 0.1772], ["C", 0.1667, 0.3333, 0.1772], ["C", 0.3333, 0.6667, 0.1772], ["C", 0.3333, 0.1667, 0.1772], ["C", 0.5, 0.5, 0.1772], ["C", 0.6667, 0.8333, 0.1772], ["C", 0.5, 1.0, 0.1772], ["C", 0.6667, 0.3333, 0.1772], ["C", 0.8333, 0.6667, 0.1772], ["C", 0.8333, 0.1667, 0.1772], ["Si", 1.0, 0.5, 0.2182], ["Si", 0.1667, 0.8333, 0.2182], ["Si", 0.0, 0.0, 0.2182], ["Si", 0.1667, 0.3333, 0.2182], ["Si", 0.3333, 0.6667, 0.2182], ["Si", 0.3333, 0.1667, 0.2182], ["Si", 0.5, 0.5, 0.2182], ["Si", 0.6667, 0.8333, 0.2182], ["Si", 0.5, 1.0, 0.2182], ["Si", 0.6667, 0.3333, 0.2182], ["Si", 0.8333, 0.6667, 0.2182], ["Si", 0.8333, 0.1667, 0.2182], ["C", 0.1667, 0.6667, 0.2319], ["C", 0.3333, 0.0, 0.2319], ["C", 0.1667, 0.1667, 0.2319], ["C", 0.3333, 0.5, 0.2319], ["C", 0.5, 0.8333, 0.2319], ["C", 0.5, 0.3333, 0.2319], ["C", 0.6667, 0.6667, 0.2319], ["C", 0.8333, 0.0, 0.2319], ["C", 0.6667, 0.1667, 0.2319], ["C", 0.8333, 0.5, 0.2319], ["C", 0.0, 0.8333, 0.2319], ["C", 0.0, 0.3333, 0.2319], ["H", 0.1667, 0.6667, 0.2551], ["H", 0.3333, 0.0, 0.2551], ["H", 0.1667, 0.1667, 0.2551], ["H", 0.3333, 0.5, 0.2551], ["H", 0.5, 0.8333, 0.2551], ["H", 0.5, 0.3333, 0.2551], ["H", 0.6667, 0.6667, 0.2551], ["H", 0.8333, 0.0, 0.2551], ["H", 0.6667, 0.1667, 0.2551], ["H", 0.8333, 0.5, 0.2551], ["H", 0.0, 0.8333, 0.2551], ["H", 0.0, 0.3333, 0.2551], ["Si", 0.6574, 0.2682, 0.8381], ["O", 0.6542, 0.3509, 0.8073], ["O", 0.6679, 0.3488, 0.6267], ["O", 0.1619, 0.8101, 0.6277], ["Si", 0.764, 0.9437, 0.8987], ["O", 0.7687, 0.7638, 0.6756], ["O", 0.7003, 0.4427, 0.7514], ["O", 0.2122, 0.1881, 0.8259], ["Si", 0.6499, 0.9845, 0.9523], ["Si", 0.1614, 0.6677, 0.6411], ["Si", 0.5801, 0.8017, 0.8413], ["O", 0.8314, 0.1204, 0.782], ["O", 0.0277, 0.8554, 0.7608], ["Ba", 0.3948, 0.9337, 0.8845], ["Si", 0.5597, 0.4662, 0.7485], ["O", 0.7989, 0.8368, 0.9187], ["O", 0.6377, 0.0945, 0.7199], ["O", 0.4295, 0.7782, 0.8498], ["Si", 0.4121, 0.0485, 0.6615], ["O", 0.2561, 0.8191, 0.7714], ["O", 0.1283, 0.2921, 0.631], ["O", 0.3106, 0.667, 0.9659], ["O", 0.885, 0.5903, 0.9029], ["O", 0.1233, 0.8147, 0.8742], ["Si", 0.1852, 0.019, 0.7016], ["O", 0.642, 0.3316, 0.9637], ["O", 0.1617, 0.6861, 0.9184], ["O", 0.8947, 0.0966, 0.891], ["O", 0.0448, 0.8567, 0.9231], ["O", 0.5106, 0.987, 0.9658], ["O", 0.5415, 0.1666, 0.9187], ["O", 0.8773, 0.8958, 0.8006], ["Si", 0.8851, 0.2634, 0.8015], ["O", 0.8512, 0.1675, 0.6276], ["O", 0.6332, 0.9056, 0.6824], ["O", 0.6233, 0.4717, 0.6706], ["O", 0.378, 0.2033, 0.628], ["O", 0.4994, 0.5227, 0.9664], ["O", 0.532, 0.4786, 0.7829], ["Si", 0.5601, 0.742, 0.7469], ["Si", 0.1599, 0.8372, 0.748], ["Si", 0.7701, 0.9509, 0.7887], ["Si", 0.2454, 0.2872, 0.736], ["O", 0.6942, 0.3698, 0.8655], ["O", 0.4153, 0.9366, 0.6849], ["O", 0.0242, 0.5232, 0.964], ["Si", 0.0432, 0.7275, 0.9024], ["O", 0.2168, 0.4148, 0.7293], ["O", 0.8403, 0.6981, 0.9636], ["O", 0.7118, 0.8745, 0.7576], ["Si", 0.9149, 0.8424, 0.9429], ["O", 0.6583, 0.9167, 0.815], ["O", 0.0898, 0.8651, 0.8167], ["Si", 0.4747, 0.5684, 0.8008], ["O", 0.1717, 0.8118, 0.9673], ["O", 0.7986, 0.2436, 0.8311], ["O", 0.5885, 0.6166, 0.7335], ["Si", 0.1912, 0.2875, 0.8038], ["O", 0.0009, 0.0116, 0.6263], ["Ba", 0.3477, 0.0669, 0.7976], ["Si", 0.9818, 0.141, 0.6404], ["O", 0.1475, 0.6779, 0.6755], ["O", 0.3597, 0.148, 0.9657], ["O", 0.47, 0.0072, 0.6314], ["O", 0.5728, 0.6494, 0.8288], ["O", 0.88, 0.5933, 0.6838], ["O", 0.4974, 0.4691, 0.6283], ["Si", 0.372, 0.4415, 0.9414], ["O", 0.6413, 0.9626, 0.9175], ["O", 0.6595, 0.85, 0.9666], ["O", 0.4351, 0.3376, 0.9275], ["O", 0.2012, 0.2361, 0.7706], ["O", 0.9808, 0.983, 0.9643], ["Si", 0.7726, 0.4595, 0.7841], ["O", 0.8268, 0.6564, 0.6304], ["O", 0.902, 0.0592, 0.6703], ["O", 0.305, 0.6652, 0.6299], ["Ba", 0.6173, 0.5449, 0.8883], ["O", 0.2605, 0.9809, 0.7285], ["Si", 0.0398, 0.7102, 0.695], ["O", 0.0519, 0.3122, 0.8076], ["Ba", 0.0418, 0.9923, 0.8593], ["O", 0.6949, 0.8591, 0.6304], ["O", 0.8565, 0.629, 0.793], ["O", 0.6923, 0.8418, 0.8696], ["Ba", 0.1777, 0.5571, 0.7673], ["O", 0.5101, 0.1174, 0.84], ["Si", 0.1705, 0.6714, 0.9527], ["Si", 0.7517, 0.8964, 0.664], ["O", 0.4656, 0.677, 0.7769], ["O", 0.0785, 0.6866, 0.7279], ["Si", 0.9657, 0.808, 0.7938], ["O", 0.0404, 0.8619, 0.6954], ["O", 0.7959, 0.1353, 0.9632], ["O", 0.4192, 0.3292, 0.7349], ["O", 0.2606, 0.0422, 0.6704], ["Ba", 0.783, 0.2939, 0.6878], ["Si", 0.5414, 0.9416, 0.7056], ["Si", 0.494, 0.2382, 0.9428], ["O", 0.8863, 0.3952, 0.7819], ["Ba", 0.8319, 0.3244, 0.9074], ["O", 0.5256, 0.2173, 0.6693], ["Si", 0.7679, 0.6221, 0.6637], ["Si", 0.5304, 0.3439, 0.6451], ["O", 0.3098, 0.4599, 0.8091], ["O", 0.0201, 0.5203, 0.6285], ["O", 0.3805, 0.5366, 0.9151], ["O", 0.164, 0.1499, 0.7133], ["O", 0.2203, 0.351, 0.9619], ["O", 0.4738, 0.7972, 0.727]]}, "definitions": "The barrier for holes is the channel's valence edge less the insulator's, and that for electrons is the insulator's conduction edge less the channel's. By our own rule, the glass's valence edge passes over one filled level for every 20 anions, which in oxides usually puts it 0.2 to 0.7 eV under the highest, and with nitrogen can put it further. Its conduction edge passes over up to as many empty levels that are spread over fewer than ten atoms.", "run_times": ["r²SCAN and HSE06 on the channel's crystal (8 atoms): 8 s on 16 vCPUs (Intel Xeon).", "melt, quench and vibrations of the glass with PET-MAD, 6 runs (112 atoms): 2,638 to 3,218 s each on 4 vCPUs (AMD EPYC).", "r²SCAN relaxation of the glass in the DFT code, 6 runs (112 atoms): 131 to 828 s each on 16 vCPUs (AMD EPYC, Intel Xeon).", "levels of the glass in the DFT code, once with HSE06 and twice with dielectric-dependent PBE0, 6 runs (112 atoms): 359 to 433 s each on 16 vCPUs (AMD EPYC).", "melt and quench of the insulator on the channel with PET-MAD, 10 runs (278 atoms): 1,139 to 3,439 s each on 16 vCPUs (AMD EPYC, Intel Xeon).", "r²SCAN relaxation of the stack in the DFT code, 10 runs (374 atoms): 170 to 473 s each on 16 vCPUs (Intel Xeon)."]}